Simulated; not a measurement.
{"formula": "ScMg3Ag4", "space_group": "P4/mmm", "property": "electric field gradients and quadrupole couplings", "method": {"name": "r²SCAN", "program": "dft", "known_error": "In our tests on 74 crystals, 83 quadrupole couplings of various elements lay typically 10% from the measured ones, and within 25% four times in five, though small ones can be far off."}, "notes": ["The gradients are for atoms at rest. Vzz is the tensor's principal value of largest size. A coupling is the size of eQVzz/h, for the isotope's tabulated quadrupole moment Q (Stone, IAEA, INDC(NDS)-0833, 2021). A site's number counts its element's sites in the structure's order."], "caution": "Some of these results are doubtful; see the notes after them.", "structure": {"cell": {"a": 4.71, "c": 6.698}, "sites": [["Sc", "1a", 0, 0, 0], ["Mg", "1b", 0, 0, 0.5], ["Mg", "1c", 0.5, 0.5, 0], ["Mg", "1d", 0.5, 0.5, 0.5], ["Ag", "4i", 0, 0.5, 0.2537]], "relaxed_in": "r²SCAN", "starting_structure": "a calculated one from the Alexandria database"}, "values": {"sites": {"Sc": {"Vzz_1e21_V_per_m2": -0.62, "asymmetry": 0.0, "Vzz_axis": "along c", "isotope": "45Sc", "quadrupole_coupling_size_MHz": 3.31, "highest_NQR_line_MHz": 0.71}, "Mg1": {"Vzz_1e21_V_per_m2": -0.75, "asymmetry": 0.0, "isotope": "25Mg", "quadrupole_coupling_size_MHz": 3.59, "highest_NQR_line_MHz": 1.08}, "Mg2": {"Vzz_1e21_V_per_m2": 0.56, "asymmetry": 0.0, "isotope": "25Mg", "quadrupole_coupling_size_MHz": 2.71, "highest_NQR_line_MHz": 0.813}, "Mg3": {"Vzz_1e21_V_per_m2": 0.34, "asymmetry": 0.0, "isotope": "25Mg", "quadrupole_coupling_size_MHz": 1.62, "highest_NQR_line_MHz": 0.487}, "Ag": {"Vzz_1e21_V_per_m2": -0.41, "asymmetry": 0.41}}}, "ground_state": {"method": "r²SCAN", "program": "dft", "energy_above_hull_meV_per_atom": 20, "magnetic_order": "none"}, "notes_on_the_results": {"notes": ["At Sc, a coarser mesh of k-points changes the gradient by 7%.", "At Mg1, Mg2, Mg3 and Ag, a coarser mesh of k-points may change the gradient by up to a quarter, or by 0.04 × 10²¹ V/m² where it is small."]}, "run_times": {"this_property": ["r²SCAN single point with electric field gradients (8 atoms, 2,592 k-points): 13 s on 16 vCPUs (AMD EPYC).", "r²SCAN single point with electric field gradients (8 atoms, 1,280 k-points): 22 s on 4 vCPUs (AMD EPYC).", "Together these used 4.9 vCPU-minutes."]}}